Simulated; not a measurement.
{"formula": "K2UZr2S6", "space_group": "C2/m", "property": "altermagnetism and spin splitting", "method": {"name": "r²SCAN+rVV10", "program": "dft", "known_error": "Its classing of a given order agreed with a second analysis for all 137 antiferromagnets in our tests, so it is as sure as the calculated order and structure."}, "notes": ["These values belong to the calculated collinear order, which may well not be the real one, and another order would have others.", "The values leave out spin–orbit coupling.", "The remaining notes are on the crystal's structure and ground state.", "A partly filled 5f shell has several states in r²SCAN, and a calculation can end in one that is up to 0.1 eV per atom above the lowest, with another gap and another ranking of the magnetic orders. In our tests, r²SCAN's volumes for metals with moments on uranium ran from 4% too small to 7% too large.", "The moments on uranium are the spins alone, without the orbital moment, which opposes the spin and is usually as large or larger. The real moments on uranium, and their order, may be quite different, and in many such metals they vanish.", "DFT can miss strong correlation in the 5f bands of uranium, so the real states at the Fermi level may be quite different.", "r²SCAN+rVV10 can give a metal moments that are too large, or that the real one lacks, and can choose the wrong order."], "caution": "The crystal's structure or ground state is in some doubt; see the notes after the results.", "structure": {"cell": {"a": 6.53, "b": 11.44, "c": 7.802, "beta": 106.01}, "sites": [["K", "4g", 0, 0.1634, 0], ["U", "2c", 0, 0, 0.5], ["Zr", "4h", 0, 0.3331, 0.5], ["S", "4i", 0.2871, 0, 0.2993], ["S", "8j", 0.2394, 0.1748, 0.7002]], "relaxed_in": "r²SCAN+rVV10", "starting_structure": "a calculated one from the Alexandria database"}, "values": {"is_altermagnet": false, "largest_spin_moment_within_a_sphere_μB": 2.23}, "ground_state": {"method": "r²SCAN+rVV10", "program": "dft", "energy_above_hull_meV_per_atom": 28, "magnetic_order": "antiferromagnetic", "kind_of_order_is_decided_in_this_method": false}, "notes_on_the_results": {"notes": ["In the calculated order, spins are parallel out to 6.53 Å, and opposed in all of the U–U pairs at 6.59 Å and in all at 7.80 Å. The real crystal's pattern can be another.", "It isn't an altermagnet, since a translation takes one spin's atoms to the other's, which makes the two spins' bands the same at every k-point. None of the orders that were searched is one.", "The remaining notes are on the crystal's structure and ground state.", "The magnetic order is undecided, since the lowest states are too close to rank with confidence."]}}